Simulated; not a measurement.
{"formula": "CaLa2Ta2N6", "space_group": "I4/mmm", "property": "electric field gradients and quadrupole couplings", "method": {"name": "r²SCAN", "program": "dft", "known_error": "In our tests on 74 crystals, 83 quadrupole couplings of various elements lay typically 10% from the measured ones, and within 25% four times in five, though small ones can be far off."}, "notes": ["The gradients are for atoms at rest. Vzz is the tensor's principal value of largest size. A coupling is the size of eQVzz/h, for the isotope's tabulated quadrupole moment Q (Stone, IAEA, INDC(NDS)-0833, 2021). A site's number counts its element's sites in the structure's order.", "Spin–orbit coupling is left out, which can move the gradients at and beside Ta. In our tests it moved some heavy elements' by next to nothing, and Bi's in Bi₂Se₃ by over half."], "caution": "The crystal's structure or ground state is in some doubt; see the notes after the results.", "structure": {"cell": {"a": 4.051, "c": 19.847}, "sites": [["Ca", "2a", 0, 0, 0], ["La", "4e", 0, 0, 0.1781], ["Ta", "4e", 0, 0, 0.4007], ["N", "4e", 0, 0, 0.3041], ["N", "8g", 0, 0.5, 0.0839]], "relaxed_in": "r²SCAN", "starting_structure": "a calculated one, made by putting other elements into a structure from the Materials Project or the Crystallography Open Database and relaxing it with the learned potential PET-OMat"}, "values": {"sites": {"Ca": {"Vzz_1e21_V_per_m2": -0.66, "asymmetry": 0.0, "isotope": "43Ca", "quadrupole_coupling_size_MHz": 0.651, "highest_NQR_line_MHz": 0.139}, "La": {"Vzz_1e21_V_per_m2": -14.2, "asymmetry": 0.0, "isotope": "139La", "quadrupole_coupling_size_MHz": 70.8, "highest_NQR_line_MHz": 15.2}, "Ta": {"Vzz_1e21_V_per_m2": 55.6, "asymmetry": 0.0, "isotope": "181Ta", "quadrupole_coupling_size_MHz": 4262, "highest_NQR_line_MHz": 913}, "N1": {"Vzz_1e21_V_per_m2": -2.35, "asymmetry": 0.0, "Vzz_axis": "along c (towards a neighbouring Ta)", "isotope": "14N", "quadrupole_coupling_size_MHz": 1.16, "highest_NQR_line_MHz": 0.871}, "N2": {"Vzz_1e21_V_per_m2": 2.55, "asymmetry": 0.44, "Vzz_axis": "along c", "isotope": "14N", "quadrupole_coupling_size_MHz": 1.26, "highest_NQR_line_MHz": 1.09}}}, "ground_state": {"method": "r²SCAN", "program": "dft", "energy_above_hull_meV_per_atom": 14, "magnetic_order": "none"}, "notes_on_the_results": {"notes": ["By Löwdin's projections, N1's p orbital along the axis of Vzz holds 1.38 electrons, and the two across it 1.38 each on average; N2's p orbital along the axis of Vzz holds 1.38 electrons, and the two across it 1.43 each on average. These counts move charge from anions to cations, so they compare only between sites with like neighbours, and to about 0.03 electron. In our tests an imbalance of under 0.2 electron followed the gradient poorly.", "The remaining notes are on the crystal's structure and ground state.", "In r²SCAN, a gap as narrow as this crystal's is often half the real one, or less."]}, "run_times": {"this_property": ["r²SCAN single point with electric field gradients (11 atoms, 243 k-points): 9 s on 4 vCPUs (AMD EPYC).", "r²SCAN single point (11 atoms, 243 k-points): 10 s on 4 vCPUs (AMD EPYC).", "Together these used 76 vCPU-seconds."]}}